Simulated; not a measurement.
{"formula": "RuGe", "space_group": "P2_13", "property": "relaxed structure and ground state", "method": {"name": "r²SCAN", "program": "dft", "in_general": "The crystal is relaxed with density functional theory in a plane-wave PAW code, using r²SCAN, a meta-GGA functional, with spin. DFT starts from a learned potential's guess (PET-MAD or PET-OMat) where that lies near the starting structure, and from the starting structure too where the guess goes far. A few collinear magnetic orders are tried wherever a moment survives, and the relaxation keeps the starting symmetry unless such an order lowers it. All this is at 0 K, for perfectly ordered crystals, without zero-point energy, spin–orbit coupling, a Hubbard U or long-range dispersion forces."}, "structure": {"cell": {"a": 4.854}, "sites": [["Ru", "4a", 0.3727, 0.3727, 0.3727], ["Ge", "4a", 0.6639, 0.6639, 0.6639]], "relaxed_in": "r²SCAN", "starting_structure": "a calculated one from the Materials Project", "before_relaxation": {"space_group": "P2_13", "cell": {"a": 4.857}, "sites": [["Ru", "4a", 0.3725, 0.3725, 0.3725], ["Ge", "4a", 0.664, 0.664, 0.664]]}}, "values": {"volume_Å3_per_atom": 14.3, "density_g_per_cm3": 10.09, "formation_energy_eV_per_atom": -0.264, "cohesive_energy_eV_per_atom": 5.35, "band_gap_eV": 0.18, "least_direct_gap_eV": 0.29, "magnetic_order": "none"}, "notes_on_the_results": {"notes": ["Relaxed RuGe: space group P2_13, 8 atoms in the primitive cell, 14.30 Å³ per atom, 10.09 g/cm³", "Neighbours: Ru has 7 Ge (1 at 2.45, 3 at 2.47 and 3 at 2.80 Å) and 6 Ru at 2.97 Å. Ge has 7 Ru (1 at 2.45, 3 at 2.47 and 3 at 2.80 Å). The shortest Ge–Ge distance is 3.02 Å.", "Formation energy: −0.264 eV per atom, from hcp Ru (space group P6_3/mmc) and Ge (space group Fd-3m).", "Magnetism: no moments survive from a start with parallel spins.", "Band gap (r²SCAN): 0.18 eV, indirect, from a point near k = (0.21, 0, 0) to a point near k = (0.25, 0.25, 0). The least direct gap is 0.29 eV, at a point near k = (0.33, 0, 0.1). Here k is in the reciprocal axes of the conventional cell."]}, "run_times": {"this_calculation": ["r²SCAN single point, 4 runs (8 atoms): from 3 s (5×5×5 k-mesh, spin-polarised, light settings) to 12 s (432 k-points) on 4 vCPUs, summing to 29 s.", "r²SCAN relaxation (8 atoms, 250 k-points, 5 steps): 16 s on 4 vCPUs (Intel Xeon Platinum 8259CL).", "r²SCAN single point with band energies, 4 runs (8 atoms, 250 k-points): from 6 s (bands at 15 k-points) to 13 s (bands at 71 k-points) on 4 vCPUs, summing to 37 s.", "Together these used 5.5 vCPU-minutes."]}}